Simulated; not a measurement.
{"formula": "C20H20MnN2O8", "space_group": "P-1", "property": "orbital make-up of the electronic states", "method": {"name": "r²SCAN+rVV10, with Löwdin's projections of the states", "program": "our DFT code", "known_error": "In our tests on 61 crystals, our DFT code and VASP agreed within 0.05 eV on a centre and 1 point on a share nine times in ten, but another choice of orbitals often changes a share by 10 to 60% of itself, and typically moves a centre by 0.1 eV, or by 0.3 for an early metal's d and 0.7 for a metal's p."}, "notes": ["Our DFT code projects the states on free atoms' orbitals, made orthogonal by Löwdin's method, and our own script averages over energy, so counts and shares are approximate.", "A shell's centre is the mean energy of the middle 80% of its filled states, over all its element's atoms, and its marks are the means around their 10% and 90% points. Its count includes its share of the bonds, so a formally empty shell has one too.", "Energies are from the valence-band top, and states are counted down to −12 eV. A shell may have gaps between its marks, so its centre is a mean and needn't be a level. Weight in a distant band can pull a mark far out, and the centre too.", "The shares of the highest filled and the lowest empty state are means over any states that are degenerate with them. Those within 0.3 eV can differ, since a flatter band nearby can outweigh that state.", "The rest of the states lies in shells that aren't named, such as most elements' outer s, or in no orbital, as between the atoms. Most metals' empty p shells aren't projected on, so their neighbours' counts and shares take in part of that weight.", "The remaining notes are on the crystal's structure and ground state.", "Without a U, the gap in r²SCAN+rVV10 of a compound with moments on an open d shell can be several times too narrow.", "r²SCAN+rVV10 can choose the wrong magnetic order, or give one to a crystal that really has none."], "caution": "Some of these results are doubtful; see the notes after them.", "structure": {"cell": {"a": 5.614, "b": 8.001, "c": 10.763, "alpha": 105.32, "beta": 96.96, "gamma": 98.8}, "sites": [["N", "2i", 0.0079, 0.2003, 0.1924], ["H", "2i", 0.1299, 0.7722, 0.3898], ["H", "2i", 0.1298, 0.9862, 0.6017], ["H", "2i", 0.2391, 0.5599, 0.2543], ["H", "2i", 0.265, 0.2445, 0.9419], ["H", "2i", 0.3107, 0.727, 0.8738], ["H", "2i", 0.3255, 0.5141, 0.6672], ["H", "2i", 0.3266, 0.1478, 0.2776], ["H", "2i", 0.3378, 0.3519, 0.4937], ["H", "2i", 0.3884, 0.5445, 0.117], ["H", "2i", 0.47, 0.1273, 0.9318], ["Mn", "1a", 0, 0, 0], ["C", "2i", 0.0026, 0.4382, 0.4359], ["C", "2i", 0.1302, 0.7159, 0.13], ["C", "2i", 0.1697, 0.706, 0.79], ["C", "2i", 0.1784, 0.5872, 0.6718], ["C", "2i", 0.1851, 0.2255, 0.2945], ["C", "2i", 0.1895, 0.3413, 0.4161], ["C", "2i", 0.2937, 0.8699, 0.4373], ["C", "2i", 0.292, 0.9909, 0.5565], ["C", "2i", 0.3229, 0.6354, 0.1945], ["C", "2i", 0.4957, 0.122, 0.6195], ["O", "2i", 0.0859, 0.3633, 0.8921], ["O", "2i", 0.209, 0.8574, 0.102], ["O", "2i", 0.3394, 0.1595, 0.9804], ["O", "2i", 0.4675, 0.2385, 0.7325]], "relaxed_in": "r²SCAN+rVV10", "starting_structure": "a measured one from the Crystallography Open Database"}, "values": {"filled_shells": {"N 2p": {"electrons_per_atom": 3.2, "centre_eV": -5.46, "lower_mark_eV": -8.8, "upper_mark_eV": -3.1}, "H 1s": {"electrons_per_atom": 0.6, "centre_eV": -7.35, "lower_mark_eV": -10.0, "upper_mark_eV": -4.5}, "Mn 3d": {"electrons_per_atom": 5.2, "centre_eV": -1.85, "lower_mark_eV": -4.7, "upper_mark_eV": -0.1}, "C 2p": {"electrons_per_atom": 2.5, "centre_eV": -6.43, "lower_mark_eV": -9.9, "upper_mark_eV": -2.9}, "O 2p": {"electrons_per_atom": 4.7, "centre_eV": -5.27, "lower_mark_eV": -9.3, "upper_mark_eV": -2.4}}, "shares_within_0.3_eV_of_the_valence_band_top_percent": {"Mn 3d": 63, "O 2p": 17, "N 2p": 9, "C 2p": 3, "H 1s": 1, "the rest": 6}, "shares_within_0.3_eV_of_the_conduction_band_bottom_percent": {"C 2p": 69, "N 2p": 26, "Mn 3d": 1, "the rest": 3}, "shares_of_the_highest_filled_state_percent": {"Mn 3d": 61, "N 2p": 14, "O 2p": 13, "C 2p": 4, "H 1s": 1, "the rest": 7}, "shares_of_the_lowest_empty_state_percent": {"C 2p": 68, "N 2p": 25, "Mn 3d": 3, "O 2p": 1, "the rest": 3}, "other_spins_edge_below_the_valence_band_top_eV": 1.05, "other_spins_edge_above_the_conduction_band_bottom_eV": 0.05, "top_and_bottom_have_opposite_spins": true}, "ground_state": {"method": "r²SCAN+rVV10", "program": "our DFT code", "energy_above_hull_meV_per_atom": 194, "magnetic_order": "ferromagnetic", "kind_of_order_is_decided_in_this_method": false}, "notes_on_the_results": {"notes": ["What a shell has below the lowest energy that is counted, as in the 2s bands of N, O and F, is left out, so its count can be short. That limit may run through a band here, so the marks and centres of H 1s may depend on it.", "The remaining notes are on the crystal's structure and ground state.", "Its volume ends 6% smaller than in the measured structure from which it began. The calculation leaves out thermal and zero-point expansion.", "The magnetic order is undecided, since the lowest states are too close to rank with confidence.", "The gap depends on the order: in r²SCAN+rVV10 and on the same k-points, another state, with opposed spins and no net moment, has a gap that is 0.07 eV wider."]}, "run_times": {"this_property": ["Our DFT code, r²SCAN+rVV10 single point with density of states (51 atoms, 72 k-points, 480-point k-mesh for the density of states, spin-polarised): 6.2 min on 16 vCPUs (AMD EPYC)."]}}